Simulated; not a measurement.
{"formula": "CuP4Se4I", "space_group": "Cmce", "property": "band gap", "method": {"name": "HSE06, without phonons or spin–orbit coupling, but for the values that name the coupling", "program": "dft", "known_error": "In our tests on 80 compounds of Cu or Ag, HSE06 missed the measured gap by 0.35 eV on average, and was usually too narrow."}, "notes": ["HSE06's band edges were sought on its k-mesh, at points where the ground state's bands lie at or near their edges, and where its own levels pointed to a narrower gap. So a place that symmetry doesn't fix is usually taken from those bands, and is only rough.", "The change that spin–orbit coupling makes to the gap is from HSE06 made self-consistent with it.", "Coordinates of k are in the reciprocal axes of the conventional cell."], "structure": {"cell": {"a": 14.77, "b": 11.986, "c": 12.325}, "sites": [["Cu", "8d", 0.0972, 0, 0], ["P", "16g", 0.1085, 0.1476, 0.2586], ["P", "16g", 0.1819, 0.0363, 0.1454], ["Se", "8e", 0.25, 0.4059, 0.25], ["Se", "8f", 0, 0.0226, 0.3102], ["Se", "16g", 0.2028, 0.1492, 0.4061], ["I", "8f", 0, 0.1817, 0.9781]], "relaxed_in": "r²SCAN+rVV10", "starting_structure": "a calculated one from the Materials Project"}, "values": {"band_gap_eV": 2.48, "gap_type": "indirect", "valence_top_at": "zone-boundary point k = (1, 0, 0)", "conduction_bottom_at": "near k = (0.67, 0, 0.5)", "least_direct_gap_eV": 2.51, "least_direct_gap_at": "zone-boundary point k = (1, 0, 0)", "band_gap_with_spin_orbit_eV": 2.38, "least_direct_gap_with_spin_orbit_eV": 2.42}, "ground_state": {"method": "r²SCAN+rVV10", "program": "dft", "energy_above_hull_meV_per_atom": 0, "band_gap_eV": 1.81, "band_gap_with_spin_orbit_eV": 1.73, "magnetic_order": "none"}, "notes_on_the_results": {"notes": ["At their nearest, the two edges' k-points lie 0.29 Å⁻¹ apart."]}, "run_times": {"this_property": ["HSE06 single point with band energies, 2 runs (40 atoms, 4 k-points): 36 s (bands at 1 k-point) and 44 s (bands at 4 k-points) on 32 vCPUs (AMD EPYC).", "HSE06+SOC single point with band energies (40 atoms, 4 k-points, bands at 1 k-point): 3.2 min on 32 vCPUs (AMD EPYC).", "Together these used 2.4 vCPU-hours."]}}